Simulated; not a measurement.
{"material": "amorphous SiO₂/largely crystalline HfO₂ with an oxide layer of 75% Zr and 25% Nb", "family": "dipole layers between amorphous silica and largely crystalline hafnia", "design": {"dopant": "Nb", "codopant": "Zr", "share": 75}, "added_cations_1e14_per_cm2": {"Nb": 1.81, "Zr": 5.44}, "method": "Learned potentials made this structure. NEP89 quenched the two films, and PET-MAD relaxed them, and then, with every mass set to 25 u, melted the middle of the stack at 5000 K, held it at 3200 K for 4.5 ps, cooled it to 1400 K in 9 ps and then to 100 K, and relaxed it. r²SCAN at 500 eV (PAW, Γ point, dipole correction) then relaxed it for up to 12 steps, towards 0.12 eV/Å. Atoms tagged 0 stayed where the potentials put them, and those tagged 2 moved as one body. The undoped stacks' and crystalline oxides' values were calculated beforehand in the DFT code, with the same PAW files. A threshold shift is the vacuum step of a blank, which is the same stack with a layer of HfO₂, less this stack's.", "check_against_measurements": "This method missed its check: for six elements, differences between mean shifts were 0.32 V off, where 0.25 was allowed and predicting no change gives 0.44. That supports a large change's direction, and not its size. The other quantities are unchecked. No measured shift was compared for Nb. No measured shift was compared for Zr.", "limits": "There is no silicon channel, gate metal or fixed charge, and the layer was put at the interface by hand. The potentials have no explicit long-range electrostatics. PET-MAD's energies favour large dipoles more than r²SCAN's do, so it probably exaggerates differences between layers. The slab's free faces can set its gap. The melt's height is fixed by an assumed volume for each oxide, which the added thickness mostly repeats.", "note": "This is one small glass. Its step scatters from glass to glass by 0.6 to 1.2 V, depending on the layer, so only the mean of many is a prediction. A state's shares are as the DFT code divides it among the atoms, and another division would give other shares.", "zero_of_the_shifts": "The blank only adds HfO₂ to HfO₂, which should shift nothing, yet its vacuum step lies 0.26 ± 0.05 V from that of the stack with no layer, for an unknown cause. So the zero of these shifts is unsure by about that much, and those from the blank were mostly more negative than the measured ones. This layer's mean shift is negative from the blank and positive from the stack with no layer, so the calculation doesn't show which way it moves a threshold.", "threshold_shift_of_all_cells_V": {"mean": -0.087, "standard_error": 0.065, "cells": 128, "mean_from_the_stack_with_no_layer": 0.178}, "r2SCAN": {"vacuum_step_hafnia_less_silica_eV": -1.444, "slab_gap_eV": 3.846, "highest_filled_state_shares": {"O": 0.94, "Si": 0.0, "Hf": 0.05, "Zr": 0.0, "Nb": 0.0}, "lowest_empty_state_shares": {"O": 0.33, "Si": 0.0, "Hf": 0.03, "Zr": 0.1, "Nb": 0.54}, "threshold_shift_V": 0.055, "largest_force_left_eV_per_angstrom": 0.1, "dopants": {"Nb": {"effective_coordination_number": 4.18, "oxygen_bond_angstrom": 1.872, "share_of_its_oxygens_on_Si": 0.0, "share_of_its_oxygens_on_Hf": 0.38}, "Zr": {"effective_coordination_number": 4.95, "oxygen_bond_angstrom": 2.05, "share_of_its_oxygens_on_Si": 0.22, "share_of_its_oxygens_on_Hf": 0.48}}, "Si_O_Si_bridges": 45, "oxygens_on_one_Si": 6, "O_O_bonds": 0}, "structure_from_the_learned_potentials": {"cell_angstrom": [10.5, 10.5, 29.0], "elements": "O O O Si O O Si Si O O O O O O Si O O Si Si O O O Si O O Si Si Si Si O O O Si Si O O O O O O O O O Si O Si O O O O O O Si Si Si O Si O Si O Si O O Si O Si Si O O O O O O O Hf O O O Hf O O O Hf O O O O Hf Hf Hf O Hf Hf Hf O Hf Hf O Hf O Hf Hf O O O Hf Hf O O O O O Hf O O O Hf O O O Hf Hf O Hf O Hf Hf O O O O O O O O O Hf O O O O O O O O O Zr Zr Nb O Zr O Zr O O O O O O Zr O O Zr O O O O O Nb", "tags": "0010101110110011100001100000111101010111100011001100110001111111000011002121222112111212221121211121112122122111121222122221211111122211222212121111111111111111111111111", "positions_angstrom": [[1.993, 1.491, 8.691], [4.124, 2.274, 7.294], [0.31, 5.398, 14.102], [9.264, 4.665, 5.77], [8.808, 9.177, 10.036], [5.684, 2.677, 5.263], [4.723, 10.065, 9.316], [3.381, 3.783, 11.363], [7.916, 1.077, 9.921], [8.797, 4.752, 7.324], [5.922, 9.186, 9.982], [0.617, 5.623, 9.232], [2.145, 7.383, 7.754], [10.11, 0.345, 8.446], [7.092, 5.505, 10.262], [5.91, 6.585, 10.206], [3.25, 3.577, 9.707], [0.971, 0.713, 7.684], [4.201, 2.12, 5.688], [4.209, 0.537, 5.326], [8.827, 8.846, 5.779], [3.601, 2.266, 11.921], [8.653, 10.435, 9.03], [0.707, 1.694, 6.401], [6.186, 9.282, 5.759], [2.077, 8.446, 6.522], [9.853, 7.606, 6.089], [4.667, 9.713, 6.147], [4.808, 1.303, 11.521], [4.467, 7.964, 11.882], [8.563, 6.096, 9.854], [6.63, 4.479, 9.073], [0.854, 7.152, 8.719], [9.795, 5.002, 9.954], [7.365, 2.613, 7.393], [7.339, 4.789, 11.674], [4.688, 10.034, 7.736], [6.723, 6.414, 17.796], [1.504, 6.796, 12.206], [0.87, 8.109, 10.024], [1.975, 9.253, 12.166], [10.065, 7.369, 7.716], [2.804, 2.816, 5.115], [7.881, 3.848, 8.311], [4.883, 1.071, 9.906], [7.783, 1.289, 11.529], [1.689, 9.894, 7.126], [1.978, 3.761, 7.392], [10.167, 4.768, 11.481], [4.649, 4.586, 11.961], [3.549, 8.567, 5.846], [7.71, 10.076, 7.783], [3.498, 9.257, 11.638], [1.732, 5.594, 13.233], [2.926, 2.761, 8.261], [8.186, 3.61, 5.097], [1.425, 3.113, 6.007], [3.382, 9.47, 10.018], [8.517, 8.964, 11.615], [8.069, 10.372, 12.285], [5.869, 7.944, 11.04], [8.864, 2.309, 12.025], [6.286, 1.835, 11.961], [0.885, 8.147, 11.644], [9.304, 6.249, 5.353], [7.235, 2.443, 5.771], [7.643, 9.903, 6.172], [7.726, 0.898, 5.48], [9.107, 3.604, 9.4], [2.097, 4.309, 12.266], [0.268, 4.088, 5.436], [0.856, 7.983, 5.538], [8.193, 4.802, 23.851], [9.341, 8.361, 20.066], [1.649, 3.049, 23.475], [2.823, 5.894, 14.357], [8.191, 1.302, 23.846], [0.178, 10.05, 22.09], [9.564, 8.299, 22.376], [0.927, 2.636, 18.967], [1.073, 7.554, 16.559], [0.176, 3.051, 22.088], [10.05, 6.317, 15.913], [6.786, 4.825, 19.825], [4.118, 4.793, 20.246], [2.9, 10.057, 21.892], [3.992, 8.319, 20.338], [1.65, 10.05, 23.477], [1.65, 6.548, 23.471], [6.9, 6.549, 23.479], [3.595, 9.794, 17.902], [10.443, 4.417, 18.422], [4.316, 8.302, 22.373], [2.826, 9.901, 19.781], [2.944, 8.302, 23.843], [7.461, 10.128, 19.967], [7.956, 6.655, 19.614], [6.794, 8.266, 19.818], [6.896, 3.049, 23.476], [8.057, 10.494, 18.111], [2.727, 3.144, 19.739], [7.714, 2.96, 19.819], [0.501, 1.301, 23.903], [4.733, 5.194, 16.29], [2.944, 4.799, 23.841], [9.564, 1.3, 22.376], [10.125, 1.072, 18.312], [5.753, 8.304, 23.903], [5.426, 3.049, 22.085], [9.203, 4.648, 16.577], [6.514, 1.392, 20.025], [1.559, 4.984, 19.654], [2.821, 6.248, 16.31], [2.902, 6.551, 21.887], [10.089, 9.809, 17.01], [5.428, 6.552, 22.089], [4.311, 1.299, 22.376], [0.503, 4.803, 23.901], [3.797, 6.44, 18.169], [8.152, 10.05, 21.892], [6.899, 10.05, 23.475], [9.562, 4.8, 22.376], [8.194, 8.3, 23.849], [5.298, 4.987, 18.415], [0.503, 8.297, 23.902], [2.846, 6.531, 19.878], [0.103, 8.39, 18.371], [5.0, 1.004, 16.232], [9.302, 4.725, 20.134], [8.919, 2.806, 18.148], [0.602, 1.724, 16.562], [8.15, 6.55, 21.893], [0.178, 6.549, 22.081], [5.752, 4.8, 23.9], [3.512, 1.284, 20.151], [8.493, 7.698, 15.768], [4.315, 4.8, 22.371], [5.75, 1.299, 23.902], [2.897, 3.046, 21.888], [2.942, 1.302, 23.851], [0.939, 10.333, 19.159], [8.148, 3.054, 21.891], [1.657, 8.029, 19.47], [5.43, 10.051, 22.083], [6.067, 3.188, 14.828], [7.249, 7.99, 11.903], [6.219, 4.54, 13.268], [8.191, 9.859, 16.213], [1.635, 1.557, 15.097], [0.568, 2.111, 13.725], [6.165, 7.097, 15.944], [8.318, 1.233, 15.603], [4.655, 2.981, 16.233], [3.844, 3.403, 18.106], [6.411, 3.406, 17.497], [9.169, 1.241, 20.221], [4.154, 7.867, 15.842], [4.399, 10.439, 12.301], [6.228, 9.193, 16.051], [7.892, 3.135, 16.036], [9.91, 8.436, 12.265], [2.902, 2.869, 15.227], [9.842, 3.637, 13.026], [9.612, 6.581, 18.181], [6.335, 6.237, 14.214], [2.68, 10.408, 15.16], [8.284, 4.04, 14.189], [1.231, 5.089, 16.907], [4.19, 9.818, 16.206]]}, "structure_after_r2SCAN": {"cell_angstrom": [10.5, 10.5, 29.0], "elements": "O O O Si O O Si Si O O O O O O Si O O Si Si O O O Si O O Si Si Si Si O O O Si Si O O O O O O O O O Si O Si O O O O O O Si Si Si O Si O Si O Si O O Si O Si Si O O O O O O O Hf O O O Hf O O O Hf O O O O Hf Hf Hf O Hf Hf Hf O Hf Hf O Hf O Hf Hf O O O Hf Hf O O O O O Hf O O O Hf O O O Hf Hf O Hf O Hf Hf O O O O O O O O O Hf O O O O O O O O O Zr Zr Nb O Zr O Zr O O O O O O Zr O O Zr O O O O O Nb", "tags": "0010101110110011100001100000111101010111100011001100110001111111000011002121222112111212221121211121112122122111121222122221211111122211222212121111111111111111111111111", "positions_angstrom": [[1.993, 1.491, 8.691], [4.124, 2.274, 7.294], [0.346, 5.268, 14.042], [9.264, 4.665, 5.77], [8.823, 9.15, 10.015], [5.684, 2.677, 5.263], [4.746, 10.031, 9.313], [3.413, 3.724, 11.328], [7.889, 1.035, 9.905], [8.797, 4.752, 7.324], [5.926, 9.109, 9.958], [0.618, 5.624, 9.233], [2.145, 7.383, 7.754], [10.11, 0.345, 8.446], [7.104, 5.465, 10.277], [5.9, 6.519, 10.247], [3.288, 3.555, 9.683], [0.971, 0.713, 7.684], [4.201, 2.12, 5.688], [4.209, 0.537, 5.326], [8.827, 8.846, 5.779], [3.6, 2.202, 11.883], [8.659, 10.417, 9.02], [0.707, 1.694, 6.401], [6.186, 9.282, 5.759], [2.077, 8.446, 6.522], [9.853, 7.606, 6.089], [4.667, 9.713, 6.147], [4.835, 1.261, 11.521], [4.478, 7.937, 11.888], [8.566, 6.085, 9.869], [6.632, 4.47, 9.07], [0.854, 7.152, 8.719], [9.802, 4.986, 9.953], [7.365, 2.613, 7.393], [7.387, 4.698, 11.649], [4.688, 10.034, 7.736], [6.726, 6.153, 17.726], [1.496, 6.755, 12.19], [0.888, 8.109, 10.02], [1.993, 9.213, 12.171], [10.065, 7.369, 7.716], [2.804, 2.816, 5.115], [7.881, 3.848, 8.311], [4.939, 1.026, 9.914], [7.79, 1.242, 11.509], [1.689, 9.894, 7.126], [1.978, 3.761, 7.392], [10.187, 4.724, 11.469], [4.697, 4.482, 11.932], [3.549, 8.567, 5.846], [7.71, 10.076, 7.783], [3.514, 9.23, 11.643], [1.751, 5.516, 13.168], [2.926, 2.761, 8.261], [8.186, 3.61, 5.097], [1.425, 3.113, 6.007], [3.399, 9.462, 10.028], [8.528, 8.928, 11.585], [8.054, 10.322, 12.264], [5.875, 7.894, 11.044], [8.916, 2.234, 11.947], [6.306, 1.806, 11.98], [0.901, 8.116, 11.636], [9.304, 6.249, 5.353], [7.235, 2.443, 5.771], [7.643, 9.903, 6.172], [7.726, 0.898, 5.48], [9.115, 3.597, 9.383], [2.117, 4.258, 12.182], [0.268, 4.088, 5.436], [0.856, 7.983, 5.538], [8.106, 4.551, 23.742], [9.296, 8.13, 19.962], [1.561, 2.798, 23.366], [2.859, 5.77, 14.28], [8.103, 1.052, 23.738], [0.09, 9.8, 21.981], [9.476, 8.049, 22.268], [0.918, 2.386, 18.84], [1.065, 7.334, 16.467], [0.088, 2.801, 21.979], [10.046, 6.101, 15.845], [6.754, 4.58, 19.762], [4.072, 4.548, 20.145], [2.813, 9.806, 21.783], [3.932, 8.071, 20.232], [1.562, 9.799, 23.369], [1.562, 6.298, 23.362], [6.813, 6.299, 23.37], [3.593, 9.605, 17.804], [10.433, 4.177, 18.334], [4.228, 8.051, 22.265], [2.785, 9.657, 19.668], [2.856, 8.051, 23.735], [7.462, 9.873, 19.829], [7.922, 6.413, 19.508], [6.759, 8.021, 19.701], [6.809, 2.799, 23.367], [8.065, 10.231, 17.978], [2.703, 2.893, 19.628], [7.676, 2.7, 19.69], [0.413, 1.05, 23.795], [4.748, 4.966, 16.211], [2.856, 4.549, 23.733], [9.476, 1.049, 22.267], [10.119, 0.836, 18.175], [5.665, 8.053, 23.795], [5.338, 2.798, 21.977], [9.229, 4.414, 16.5], [6.496, 1.127, 19.88], [1.53, 4.732, 19.553], [2.82, 6.04, 16.244], [2.815, 6.301, 21.779], [10.096, 9.59, 16.873], [5.341, 6.301, 21.98], [4.223, 1.049, 22.267], [0.415, 4.552, 23.792], [3.8, 6.196, 18.085], [8.064, 9.8, 21.784], [6.811, 9.8, 23.367], [9.474, 4.55, 22.268], [8.106, 8.049, 23.74], [5.289, 4.736, 18.346], [0.415, 8.047, 23.793], [2.805, 6.287, 19.77], [0.067, 8.167, 18.262], [5.061, 0.778, 16.162], [9.27, 4.47, 20.026], [8.91, 2.554, 18.027], [0.621, 1.511, 16.433], [8.063, 6.3, 21.784], [0.09, 6.299, 21.973], [5.664, 4.549, 23.792], [3.475, 1.038, 20.059], [8.478, 7.462, 15.7], [4.227, 4.549, 22.263], [5.662, 1.049, 23.793], [2.809, 2.795, 21.78], [2.855, 1.051, 23.743], [0.894, 10.088, 19.063], [8.06, 2.803, 21.783], [1.632, 7.783, 19.318], [5.342, 9.8, 21.974], [6.108, 2.99, 14.778], [7.268, 7.95, 11.886], [6.272, 4.354, 13.225], [8.197, 9.631, 16.076], [1.67, 1.37, 14.977], [0.624, 1.958, 13.602], [6.163, 6.863, 15.888], [8.342, 1.022, 15.511], [4.676, 2.749, 16.152], [3.839, 3.15, 18.009], [6.425, 3.169, 17.448], [9.132, 0.996, 20.098], [4.175, 7.659, 15.802], [4.433, 10.4, 12.309], [6.234, 8.961, 15.959], [7.918, 2.914, 15.968], [9.923, 8.414, 12.246], [2.934, 2.686, 15.129], [9.899, 3.524, 12.977], [9.596, 6.35, 18.091], [6.348, 6.06, 14.136], [2.714, 10.223, 15.061], [8.328, 3.867, 14.137], [1.238, 4.887, 16.829], [4.211, 9.612, 16.108]]}, "run_times": ["melt and quench of 2 cells with the learned potential PET-MAD, 64 runs (169 atoms): 2,537 to 5,374 s each on 4 vCPUs (AMD EPYC, Intel Xeon).", "r²SCAN relaxation, 128 runs (169 atoms): 93 to 1,081 s each on 16 vCPUs (AMD EPYC, Intel Xeon).", "HSE06 single point, 4 runs (169 atoms): 486 to 819 s each on 16 vCPUs (AMD EPYC, Intel Xeon)."]}